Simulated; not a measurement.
{"formula": "Cs2YUSe4", "space_group": "P2/m", "property": "effective masses", "method": {"name": "r²SCAN+rVV10 without spin–orbit coupling or phonons, as the bare bands' conductivity masses, averaged over each edge's carriers at 300 K", "program": "The DFT code and BoltzTraP2 26.3.1", "known_error": "Our tests don't cover masses that fail their checks, or that are from a gap under 0.1 eV."}, "notes": ["Carrier masses, by BoltzTraP2 on the DFT code's bands in r²SCAN+rVV10 without spin–orbit coupling, whose gap is 0.06 eV. They are averaged over the carriers in all of a band edge's valleys at 300 K, with one relaxation time. The figures in these notes are only a guide, and aren't given as values.", "In reality an actinide's 5f bands are much changed by spin–orbit coupling and by correlation, which are left out, so the figures for any edge that is made of them are only a rough guide.", "The remaining notes are on the crystal's structure and ground state.", "A partly filled 5f shell has several states in r²SCAN, and a calculation can end in one that is up to 0.1 eV per atom above the lowest, with another gap and another ranking of the magnetic orders.", "The ground state's moments on uranium are the spins alone, without the orbital moments that spin–orbit coupling brings. The real moments on uranium, and their order, may be quite different, or they may vanish.", "r²SCAN puts the filled 5f levels of uranium too high and the empty ones too low, so the real gap may be much wider than r²SCAN's.", "r²SCAN+rVV10 can choose the wrong magnetic order, or give one to a crystal that really has none."], "caution": "Some of these results are doubtful; see the notes after them.", "values": {"electron_mass_mₑ": null, "hole_mass_mₑ": null}, "structure": {"cell": {"a": 7.419, "b": 4.28, "c": 8.679, "beta": 106.51}, "sites": [["Cs", "1a", 0, 0, 0], ["Cs", "1e", 0.5, 0.5, 0], ["Y", "1f", 0, 0.5, 0.5], ["U", "1g", 0.5, 0, 0.5], ["Se", "2m", 0.2236, 0, 0.6877], ["Se", "2n", 0.2633, 0.5, 0.31]], "relaxed_in": "r²SCAN+rVV10", "starting_structure": "a calculated one from the Alexandria database"}, "ground_state": {"method": "r²SCAN+rVV10", "program": "dft", "energy_above_hull_meV_per_atom": 5, "magnetic_order": "ferromagnetic", "kind_of_order_is_decided_in_this_method": false}, "notes_on_the_results": {"notes": ["Electrons, whose edge lies at Γ: 0.29 mₑ along b, 0.36 along a and 0.59 normal to the ab plane, with a harmonic mean of 0.38. Their density-of-states mass, that of one band with both spins which would hold as many carriers as all their valleys do, is 0.49 mₑ. At the edge's own wavevector, the next band of its spin lies 0.99 eV higher. Among the states within 0.1 eV of the edge, that vertical distance falls to zero. The other spin's edge lies about 0.20 eV higher.", "Holes, whose edge lies at Γ: 0.89 mₑ along a, 2.44 along b and 19.3 normal to the ab plane, with a harmonic mean of 1.90. Their density-of-states mass, that of one band with both spins which would hold as many carriers as all their valleys do, is 1.78 mₑ. At the edge's own wavevector, the next band of its spin lies 0.08 eV lower. Among the states within 0.1 eV of the edge, that vertical distance falls to zero. The other spin's edge lies about 2.16 eV lower.", "With a gap under 0.1 eV the masses are unsure, since a slight error in the levels could close it, or change a light mass greatly.", "The remaining notes are on the crystal's structure and ground state.", "The magnetic order is undecided, since the lowest states are too close to rank with confidence.", "The gap depends on the order: in r²SCAN+rVV10 and on the same k-points, another state, with opposed spins and no net moment, has a gap of 0.21 eV."]}, "run_times": {"this_property": ["r²SCAN+rVV10 single point with band energies, 6 runs (8 atoms, 336 k-points, spin-polarised): from 5.1 min (bands at 97 k-points) to 11 min (bands at 320 k-points) on 16 vCPUs (Intel Xeon), summing to 46 min.", "BoltzTraP2, band interpolation and Boltzmann transport (8 atoms, 7 bands, 672 irreducible k-points): 25 s on 4 vCPUs (AMD EPYC).", "Together these used 12 vCPU-hours."]}}